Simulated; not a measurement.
{"formula": "YGaO3", "space_group": "Pnma", "property": "surface energy and band edges", "of": {"face": "(1 1 0)", "termination": "O, with half a plane of O at 0.15 Å and Y at 0.46 Å beneath it as cut"}, "method": {"name": "r²SCAN on a slab, with HSE06 for the band edges that are marked so", "program": "dft", "known_error": "In our tests on ten faces, ionisation energies were on average 0.4 eV off in HSE06 and 0.8 in r²SCAN, and up to 1.1 and 1.7 too low (MgO), and seven faces' affinities 0.3 and 0.4 eV off on average, and up to 0.9 and 1.2; the surface energy is untested."}, "notes": ["The band edges are the crystal's own, and leave out the face's states in the gap.", "The cut isn't flat, but goes round some atoms.", "The cut breaks 16.3 Y–O (2.28 to 2.65 Å) and 12.2 Ga–O (1.98 to 2.01 Å) bonds per nm², for the two new faces together.", "The slab is bare and stoichiometric. A learned potential (PET-OMat) chose its cut and starting positions, from which r²SCAN relaxed it, with its middle held. A reconstruction may have been missed.", "The remaining notes are on the crystal's structure and ground state.", "The gap in r²SCAN is typically 20 to 30% too narrow, by our tests."], "structure": {"cell": {"a": 5.535, "b": 7.547, "c": 5.256}, "sites": [["Y", "4c", 0.0671, 0.25, 0.4821], ["Ga", "4a", 0, 0, 0], ["O", "4c", 0.4651, 0.25, 0.6057], ["O", "8d", 0.197, 0.5543, 0.6952]], "relaxed_in": "r²SCAN", "starting_structure": "a calculated one from the Materials Cloud three-dimensional crystals database, as copied in the data set Massive Atomic Diversity", "slab": {"atoms": 100, "thickness_A": 22.3, "surface_cell": {"a": 5.26, "b": 9.36, "gamma": 90.0}}}, "values": {"surface_energy_J_per_m2": 1.65, "ionisation_energy_eV": 7.33, "electron_affinity_eV": 2.52, "ionisation_energy_hse06_eV": 8.06, "electron_affinity_hse06_eV": 2.24, "gap_at_face_eV": 3.81, "filled_surface_states_above_valence_top_eV": 0.64, "empty_surface_states_below_conduction_bottom_eV": 0.36, "tensile_surface_stress_averaged_over_directions_N_per_m": -0.2, "outer_atoms_move_out_from_slab_middle_A": {"O": -0.06}}, "ground_state": {"method": "r²SCAN", "program": "dft", "energy_above_hull_meV_per_atom": 31, "magnetic_order": "none"}, "run_times": {"this_property": ["The learned potential PET-OMat, first guess at the structure, which DFT may not use (20 atoms): 8 s on 4 vCPUs (AMD EPYC).", "The learned potential PET-OMat, screening and relaxations of candidate slabs, 4 runs (at most 128 atoms): from 94 s (1 face) to 12 min (13 faces) on 16 vCPUs, summing to 19 min.", "r²SCAN relaxation in a fixed cell, 6 runs (cell with vacuum): from 1.7 min (40 atoms, 12 k-points, 6 steps) to 41 min (120 atoms, 6 k-points, 20 steps) on 16 vCPUs, summing to 69 min.", "r²SCAN single point, 5 runs: from 12 s (20 atoms, 72 k-points) to 1.9 min (40 atoms, 12 k-points, cell with vacuum) on 4 vCPUs, summing to 4.2 min.", "r²SCAN single point, 7 runs (cell with vacuum): from 28 s (60 atoms, 6 k-points) to 2.9 min (120 atoms, 6 k-points) on 16 vCPUs, summing to 9.3 min.", "r²SCAN single point with band energies, 3 runs (cell with vacuum): from 1.8 min (60 atoms, 12 k-points, bands at 22 k-points) to 13 min (120 atoms, 6 k-points, bands at 17 k-points) on 16 vCPUs, summing to 27 min.", "r²SCAN single point with band energies, 2 runs (20 atoms, bands at 1 k-point): 6 s (32 k-points) and 12 s (24 k-points) on 4 vCPUs.", "HSE06 single point with band energies (20 atoms, 24 k-points, bands at 2 k-points): 57 s on 16 vCPUs (AMD EPYC).", "HSE06 single point, 2 runs (6 k-points, cell with vacuum): 4.1 min (40 atoms) and 23 min (60 atoms) on 16 vCPUs (AMD EPYC).", "HSE06 single point (80 atoms, 4 k-points, cell with vacuum): 25 min on 32 vCPUs (AMD EPYC).", "Together these used 54 vCPU-hours.", "These runs were for 3 cuts of its faces together."]}}